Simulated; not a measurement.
{"formula": "PrAlSi2", "space_group": "P-3m1", "property": "electric field gradients and quadrupole couplings", "method": {"name": "r²SCAN", "program": "our DFT code", "known_error": "In our tests on 74 crystals, 83 quadrupole couplings of various elements lay typically 10% from the measured ones, and within 25% four times in five, though small ones can be far off."}, "notes": ["The gradients are for atoms at rest. Vzz is the tensor's principal value of largest size. A coupling is the size of eQVzz/h, for the isotope's tabulated quadrupole moment Q (Stone, IAEA, INDC(NDS)-0833, 2021). A site's number counts its element's sites in the structure's order.", "In our tests on five metals of lanthanides with 4f in the core, each relaxed in both codes, our DFT code's and VASP's gradients at atoms other than the lanthanide and Pt differed by up to a quarter, and small ones and their asymmetries by more.", "Any hyperfine field from the 4f moments of Pr is left out.", "The remaining notes are on the crystal's structure and ground state.", "Pr is calculated as trivalent, with its 4f electrons held in the core, so their moment and levels are left out. Its PAW file is pslibrary's, regenerated with an added f projector that was set by agreement with VASP."], "caution": "Some of these results are doubtful; see the notes after them.", "values": {"sites": {"Pr": {"Vzz_1e21_V_per_m2": null}, "Al": {"Vzz_1e21_V_per_m2": -0.07, "asymmetry": 0.0, "Vzz_axis": "along c (towards a neighbouring Si)", "isotope": "27Al", "quadrupole_coupling_size_MHz": 0.245, "highest_NQR_line_MHz": 0.074}, "Si1": {"Vzz_1e21_V_per_m2": -2.94, "asymmetry": 0.0}, "Si2": {"Vzz_1e21_V_per_m2": -0.21, "asymmetry": 0.0}}}, "structure": {"cell": {"a": 4.167, "c": 11.266}, "sites": [["Pr", "2c", 0, 0, 0.1814], ["Al", "2d", "1/3", "2/3", 0.4171], ["Si", "2d", "1/3", "2/3", 0.0051], ["Si", "2d", "1/3", "2/3", 0.6431]], "relaxed_in": "r²SCAN", "starting_structure": "a calculated one from the Materials Project"}, "ground_state": {"method": "r²SCAN", "program": "our DFT code", "energy_above_hull_meV_per_atom": 27, "magnetic_order_without_4f_moments": "none"}, "notes_on_the_results": {"notes": ["In 10²¹ V/m², Vzz comes out as −0.77 (asymmetry 0.00) at Pr. That isn't given as a value, since the 4f electrons are frozen as a round shell, which leaves out their own gradient.", "By Löwdin's projections, Al's p orbital along the axis of Vzz holds 0.66 electrons, and the two across it 0.63 each on average. These counts move charge from anions to cations, so they compare only between sites with like neighbours, and to about 0.03 electron. In our tests an imbalance of under 0.2 electron followed the gradient poorly.", "At Si1 and Si2, a coarser mesh of k-points may change the gradient by up to a quarter, or by 0.04 × 10²¹ V/m² where it is small."]}, "run_times": {"this_property": ["Our DFT code, r²SCAN single point with electric field gradients (8 atoms, 3,087 k-points): 10 s on 16 vCPUs (AMD EPYC).", "Our DFT code, r²SCAN single point with electric field gradients (8 atoms, 1,125 k-points): 14 s on 4 vCPUs (AMD EPYC).", "Our DFT code, r²SCAN single point (8 atoms, 576 k-points): 11 s on 4 vCPUs (AMD EPYC).", "Together these used 4.3 vCPU-minutes."]}}